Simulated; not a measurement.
{"formula": "YZrSbO6", "space_group": "P-31c", "property": "relaxed structure and formation energy", "method": {"name": "r²SCAN", "program": "dft", "known_error": "On oxides and halides in our tests, it missed measured formation enthalpies by 0.07 eV per atom and volumes by 1% on average. Its competing phases and elements may have used any of our builds. Put on one zero, their energies agreed within 0.13 meV per atom in nine of ten, but about one magnetic run in fifty ended in another state."}, "notes": ["A learned potential took the relaxation's first steps, and DFT finished it. No distortion of lower symmetry was looked for, except any that an order of spins or orbitals brings, so the crystal may be unstable against one.", "The values with spin–orbit coupling rest on a further run, with no atom moved. All the others leave it out.", "The hull is built from a list of measured and predicted phases of these elements, in the same method. Most of those were relaxed by a learned potential and then loosely by DFT, which in a few left the potential's cell as it was.", "In our tests the cohesive energies of 22 transition metals missed by 0.4 eV per atom on average, and a compound carries its elements' errors in proportion.", "Our list of phases has no other structure of this formula, so none was compared.", "The gap in r²SCAN is typically 20 to 30% too narrow, by our tests."], "values": {"formation_energy_eV_per_atom": -2.916, "energy_above_hull_meV_per_atom": 84, "cohesive_energy_eV_per_atom": 6.18, "band_gap_eV": 4.34, "gap_is_direct": true, "least_direct_gap_eV": 4.34, "density_g_per_cm3": 5.52, "volume_Å3_per_atom": 13.3, "magnetic_order": "none", "formation_energy_with_spin_orbit_eV_per_atom": -2.912, "band_gap_with_spin_orbit_eV": 4.33, "least_direct_gap_with_spin_orbit_eV": 4.33, "dimensions_of_bonding": 3, "is_polar": false, "nearest_neighbours_Å": {"Sb–O": 1.99, "Zr–O": 2.1, "Y–O": 2.31}, "neighbours": {"Y": "6 O at 2.31 Å [YO₆ octahedron]", "Zr": "6 O at 2.10 Å [ZrO₆ octahedron, angles 79 to 96°]", "Sb": "6 O at 1.99 Å [SbO₆ octahedron, angles 85 to 93°]", "O": "1 Sb at 1.99 Å, 1 Zr at 2.10 Å and 1 Y at 2.31 Å"}, "shortest_distances_of_other_pairs_Å": {"Zr–Sb": 3.1, "Y–Zr": 3.92, "Y–Sb": 3.92}, "lowest_mixture_of_other_formulas": [{"formula": "YSbO4", "space_group": "P-1", "share_of_atoms": 0.667, "formation_energy_eV_per_atom": -2.629, "structure_is_from": "the Materials Project"}, {"formula": "ZrO2", "space_group": "P2_1/c", "share_of_atoms": 0.333, "formation_energy_eV_per_atom": -3.742, "structure_is_from": "the Materials Project"}], "energy_above_that_mixture_meV_per_atom": 84}, "structure": {"cell": {"a": 5.364, "c": 9.611}, "sites": [["Y", "2b", 0, 0, 0], ["Zr", "2c", "1/3", "2/3", 0.25], ["Sb", "2d", "2/3", "1/3", 0.25], ["O", "12i", 0.0163, 0.3629, 0.6367]], "relaxed_in": "r²SCAN", "before_relaxation": {"source": "a calculated one from the Alexandria database", "space_group": "P-31c", "cell": {"a": 5.424, "c": 9.72}, "sites": [["Y", "2b", 0, 0, 0], ["Zr", "2c", "1/3", "2/3", 0.25], ["Sb", "2d", "2/3", "1/3", 0.25], ["O", "12i", 0.0159, 0.3622, 0.6364]]}}, "notes_on_the_results": {"notes": ["Through its 6 O, Y shares corners with 6 Zr and 6 Sb. Through its 6 O, Zr shares edges with 3 Sb, and corners with 6 Y. Through its 6 O, Sb shares edges with 3 Zr, and corners with 6 Y.", "The formation energy is relative to hcp Y (ferromagnetic in r²SCAN, unlike the real metal; the moments lower that metal by about 40 meV per Y atom), ω-Zr (lower in r²SCAN than its usual form), rhombohedral Sb and O₂ molecules.", "No moments survive from a start with parallel spins.", "The band gap is direct, at Γ."]}, "run_times": {"relaxation_and_ground_state": ["The learned potential PET-MAD, first guess at the structure, which DFT may not use (18 atoms): 13 s on 4 vCPUs (AMD EPYC).", "r²SCAN single point, 3 runs (18 atoms): from 8 s (32 k-points) to 14 s (196 k-points) on 4 vCPUs (AMD EPYC), summing to 33 s.", "r²SCAN relaxation (18 atoms, 48 k-points, 5 steps): 14 s on 4 vCPUs (AMD EPYC).", "r²SCAN single point with band energies (18 atoms, 48 k-points, bands at 51 k-points): 8 s on 16 vCPUs (AMD EPYC).", "r²SCAN single point with band energies (18 atoms, 48 k-points, bands at 39 k-points): 11 s on 4 vCPUs (AMD EPYC).", "r²SCAN+SOC single point with band energies (18 atoms, 32 k-points, bands at 8 k-points): 9 s on 16 vCPUs (AMD EPYC).", "Together these used 9.3 vCPU-minutes."]}}